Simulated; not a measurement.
{"formula": "SnGeTe3", "space_group": "P-31m", "property": "plasma frequency and Fermi velocity", "method": {"name": "r²SCAN+rVV10", "program": "The DFT code and BoltzTraP2 26.3.1", "known_error": "In our tests on 28 metals, its plasma frequencies missed the measured ones by 13% in the median and were mostly too high, most of all in the magnets Fe and FeSn, at 1.7 and 2.6 times the measured."}, "notes": ["BoltzTraP2 interpolated the bands from 88 irreducible k-points. The sums over the Fermi surface are at 300 K, without spin–orbit coupling. The plasma frequency is Drude's, unscreened. All electrons are taken to have one mean free path λ, which isn't calculated. Correlations that make electrons heavier are left out."], "caution": "The crystal's structure or ground state is in some doubt; see the notes after the results.", "structure": {"cell": {"a": 7.153, "c": 7.173}, "sites": [["Sn", "2c", "1/3", "2/3", 0], ["Ge", "2e", 0, 0, 0.1691], ["Te", "6k", 0.3438, 0, 0.2791]], "relaxed_in": "r²SCAN+rVV10", "starting_structure": "a calculated one from the Alexandria database"}, "values": {"plasma_frequency_eV": 2.52, "rms_fermi_velocity_1e5_m_per_s": 4.02, "resistivity_times_mean_free_path_1e-16_ohm_m2": 37.4, "lowest_plasma_frequency_eV": 2.48, "highest_plasma_frequency_eV": 2.54, "resistivity_times_mean_free_path_along_best_axis_1e-16_ohm_m2": 33.5, "resistivity_times_mean_free_path_along_worst_axis_1e-16_ohm_m2": 39.8}, "ground_state": {"method": "r²SCAN+rVV10", "program": "dft", "energy_above_hull_meV_per_atom": 0, "magnetic_order": "none"}, "notes_on_the_results": {"notes": ["The plasma frequency is 2.54 eV in the ab plane and 2.48 along c, with a root mean square of 2.52. On their own k-mesh, these sums have 0.48 states per eV and atom at the Fermi level.", "The resistivity times λ is 39.8 × 10⁻¹⁶ Ω m² in the ab plane and 33.5 along c, with a harmonic mean of 37.4.", "The remaining notes are on the crystal's structure and ground state.", "Learned potentials relaxed some other structures of this formula and put them higher, and DFT didn't calculate them, so one may still be lower."]}, "run_times": {"this_property": ["r²SCAN+rVV10 single point with band energies, 3 runs (10 atoms, 150 k-points): from 8 s (bands at 44 k-points) to 22 s (bands at 320 k-points) on 16 vCPUs (AMD EPYC), summing to 42 s.", "BoltzTraP2, band interpolation and Boltzmann transport, 2 runs (10 atoms, 2 bands): 3 s (44 irreducible k-points) and 3 s (88 irreducible k-points) on 4 vCPUs (AMD EPYC).", "Together these used 12 vCPU-minutes."]}}